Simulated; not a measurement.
{"formula": "LaAuSb2", "space_group": "P4/nmm", "property": "sound speeds, the Debye temperature, and rough estimates of the thermal conductivity", "method": {"name": "Christoffel's equation for sound, starting from the crystal as relaxed in r²SCAN", "program": "VASP 6.6.1", "run_in": "r²SCAN", "by_quantity": ["Debye temperature, longitudinal speed of sound, transverse speed of sound: r²SCAN, from the elastic constants"], "in_general": "The elastic constants, from strained cells in the ground state's own method, give the speeds and the Debye temperature. Cahill's model gives the conductivity of a glass, and Slack's formula a rough one for the crystal, with no scattering calculated and the anharmonicity guessed from Poisson's ratio. In our test on 51 measured crystals, with r²SCAN's elastic constants, Slack's was typically off by a factor of 2.6, either way. The ground state's own program gives the stresses. Our own scripts fit the elastic constants to them, and apply the published formulas."}, "caution": "Some of these results are doubtful; see the notes after them.", "structure": {"origin_choice": 2, "cell": {"a": 4.451, "c": 10.702}, "sites": [["La", "2c", 0.25, 0.25, 0.2546], ["Au", "2a", 0.75, 0.25, 0], ["Sb", "2b", 0.75, 0.25, 0.5], ["Sb", "2c", 0.25, 0.25, 0.8328]], "relaxed_in": "r²SCAN", "starting_structure": "a measured one from the Crystallography Open Database"}, "values": {"longitudinal_sound_speed_of_a_polycrystal_in_km/s": 3.39, "shear_sound_speed_of_a_polycrystal_in_km/s": 1.73, "Debye_mean_of_the_sound_speeds_in_km/s": 1.92, "highest_sound_speed_in_any_direction_in_km/s": 3.67, "lowest_sound_speed_in_any_direction_in_km/s": 1.49, "acoustic_impedance_of_a_polycrystal_in_MRayl": 30.8, "Debye_temperature_from_the_elastic_constants_in_K": 192, "least_lattice_thermal_conductivity_at_300_K_by_Cahill's_model_in_W/(m_K)": 0.41, "lattice_thermal_conductivity_at_300_K_by_Slack's_formula_in_W/(m_K)": null}, "notes_on_the_results": {"notes": ["Sound, from the elastic constants by VASP's r²SCAN: in a polycrystal 3.39 km/s lengthwise and 1.73 in shear, from a bulk modulus of 68.5 GPa, a shear modulus of 27.1 GPa and a density of 9.07 g/cm³. Its acoustic impedance is 30.8 MRayl.", "The three waves' speeds in km/s are 3.59, 2.10 and 1.49 along a; 3.19, 1.49 and 1.49 along c. Over all directions they range from 1.49 to 3.67.", "Debye temperature: 192 K, from a mean speed of 1.92 km/s, which is over the single crystal's directions and weights the slowest waves most.", "Cahill's model gives 0.41 W/(m K) at 300 K for the conductivity that its lattice would have as a glass, which is roughly the least that it could have.", "In r²SCAN it is a metal, whose electrons carry and scatter heat, so Slack's estimate is left out.", "A strain moves atoms by up to 0.12 Å, so a constant may depend on the strain's size."]}, "run_times": {"this_calculation": ["The learned potential PET-OMat, finite-difference Hessian to precondition DFT's relaxation, 5 runs (8 atoms): 8 to 12 s each on 4 vCPUs, summing to 46 s.", "VASP, r²SCAN relaxation in a fixed cell for the elastic constants, 5 runs (8 atoms, 1,575 k-points): from 24 min (3 steps) to 9.0 h (13 steps) on 32 vCPUs (AMD EPYC), summing to 16 h.", "VASP, r²SCAN single point for the elastic constants (8 atoms, 1,575 k-points): 12 min on 16 vCPUs (Intel Xeon).", "Together these used 500 vCPU-hours."]}}